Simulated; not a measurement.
{"formula": "MgP2O6", "space_group": "C2/c", "property": "electric field gradients and quadrupole couplings", "method": {"name": "r²SCAN", "program": "dft", "known_error": "In our tests on 74 crystals, 83 quadrupole couplings of various elements lay typically 10% from the measured ones, and within 25% four times in five, though small ones can be far off."}, "notes": ["The gradients are for atoms at rest. Vzz is the tensor's principal value of largest size. A coupling is the size of eQVzz/h, for the isotope's tabulated quadrupole moment Q (Stone, IAEA, INDC(NDS)-0833, 2021). A site's number counts its element's sites in the structure's order.", "The remaining notes are on the crystal's structure and ground state.", "A crystal with this formula and space group has been made, but this one began from another, predicted structure, and needn't have the same arrangement of atoms.", "The gap in r²SCAN is typically 20 to 30% too narrow, by our tests."], "values": {"sites": {"Mg": {"Vzz_1e21_V_per_m2": -0.64, "asymmetry": 0.6, "Vzz_axis": "at 56° to its shortest bond (to O)", "isotope": "25Mg", "quadrupole_coupling_size_MHz": 3.09, "highest_NQR_line_MHz": 0.873}, "P": {"Vzz_1e21_V_per_m2": -7.69, "asymmetry": 0.29}, "O1": {"Vzz_1e21_V_per_m2": 9.3, "asymmetry": 0.28, "isotope": "17O", "quadrupole_coupling_size_MHz": 5.75, "highest_NQR_line_MHz": 1.7}, "O2": {"Vzz_1e21_V_per_m2": 9.07, "asymmetry": 0.14, "isotope": "17O", "quadrupole_coupling_size_MHz": 5.61, "highest_NQR_line_MHz": 1.68}, "O3": {"Vzz_1e21_V_per_m2": 14.4, "asymmetry": 0.29, "isotope": "17O", "quadrupole_coupling_size_MHz": 8.9, "highest_NQR_line_MHz": 2.63}}}, "structure": {"cell": {"a": 9.676, "b": 8.828, "c": 4.993, "beta": 107.94}, "sites": [["Mg", "4e", 0, 0.11, 0.25], ["P", "8f", 0.2122, 0.4101, 0.2403], ["O", "8f", 0.1256, 0.0713, 0.6591], ["O", "8f", 0.1483, 0.2564, 0.1985], ["O", "8f", 0.1464, 0.4978, 0.4548]], "relaxed_in": "r²SCAN", "starting_structure": "a calculated one from the Alexandria database"}, "ground_state": {"method": "r²SCAN", "program": "dft", "energy_above_hull_meV_per_atom": 0, "magnetic_order": "none"}, "run_times": {"this_property": ["r²SCAN single point with electric field gradients (18 atoms, 196 k-points): 6 s on 16 vCPUs (AMD EPYC)."]}}